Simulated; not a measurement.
{"formula": "LaCoRhAs2", "space_group": "P4/nmm", "property": "optical response and colour of a metal", "method": {"name": "r²SCAN", "program": "dft", "known_error": "In our tests on 21 metals, its reflectance near 633 nm missed the measured one by 4 percentage points in the median, but by 19 to 28 in copper, TiN and AuAl₂, and in an earlier test by 38 in VN."}, "notes": ["The spectrum is that of independent particles, without local fields or spin–orbit coupling. The free electrons' damping isn't calculated, but taken as 0.1 eV. The transitions between bands are smeared by 0.1 eV, and their lifetimes, which would smooth peaks and dips, are left out.", "A reflectance is a flat surface's at normal incidence, and the colour is that of its mirror reflection in daylight. They and ε are means over polarisations. The film is free-standing and has that mean ε, and the sunlight is AM1.5G. The sphere is far smaller than the wavelength, and a value for a range is a mean over photon energy. The dip is the lowest clear local minimum from 390 to 750 nm, and its place is only rough.", "r²SCAN misplaces the f levels of La, so the transitions from or to them are unreliable.", "The lowest plasmon is taken as the first energy at which ε₁ rises through zero with an ε₂ under 2, or under 5 if that zero is sharp. The strongest peak of energy loss can lie far higher. Over 8 eV ε₁ often grazes zero, so the plasmon can be many eV wide, and another zero could have counted. Its energy hasn't been tested against measurement.", "The remaining notes are on the crystal's structure and ground state.", "r²SCAN puts the magnetic metals Cr, Fe and Co too low in energy beside many of their compounds, so one that has been made can seem unstable, most of all where that element is among its competing phases."], "structure": {"origin_choice": 2, "cell": {"a": 4.241, "c": 9.635}, "sites": [["La", "2c", 0.25, 0.25, 0.2592], ["Co", "2c", 0.25, 0.25, 0.6071], ["Rh", "2a", 0.75, 0.25, 0], ["As", "2b", 0.75, 0.25, 0.5], ["As", "2c", 0.25, 0.25, 0.8521]], "relaxed_in": "r²SCAN", "starting_structure": "a guess, made by putting other elements into another crystal's structure, and relaxing or resizing it with learned potentials"}, "values": {"unscreened_plasma_energy_of_free_electrons_eV": 3.15, "least_unscreened_plasma_energy_over_polarisations_eV": 2.34, "polarisation_of_plasmon_and_onset": "across c", "lowest_plasmon_eV": 16.55, "interband_onset_eV": null, "reflectance_percent": {"450 nm": 41, "550 nm": 45, "633 nm": 51, "650 nm": 52}, "permittivity_at_633_nm": {"ε1": 0.08, "ε2": 16}, "dip_in_reflectance": {"wavelength_nm": 510, "reflectance_percent": 41}, "interband_ε2": {"0.5 eV": 35, "0.75 eV": 29, "1 eV": 23, "1.25 eV": 28, "1.5 eV": 26, "2 eV": 15, "3 eV": 14, "5 eV": 9.9}, "colour_CIELAB": {"L*": 73, "a*": 5, "b*": 4, "C*": 6}, "sunlight_absorbed_by_an_opaque_piece_percent": 49, "daylight_through_a_10_nm_film_percent": 32, "width_of_hyperbolic_range_eV": 0.0, "absorption_of_a_small_sphere_in_water_um2_per_um3": {"400 to 700 nm": 15, "700 to 1350 nm": 5.3}, "mean_interband_ε2_from_800_to_2500_nm": 27}, "ground_state": {"method": "r²SCAN", "program": "dft", "energy_above_hull_meV_per_atom": 30, "magnetic_order": "none"}, "notes_on_the_results": {"notes": ["The free electrons' plasma energy is 3.15 eV (3.5 across c and 2.3 along c). The plasmon is given for light polarised across c, where the crystal conducts best. That polarisation's ε₁ first rises through zero at 0.86 eV, but with an ε₂ of 21 that is too damped to count as a plasmon. The lowest zero that is sharp, or has little loss, is the plasmon at 16.55 eV.", "For light polarised across c, the ε₂ of the transitions between bands is already over 1 at 0.3 eV, the lowest energy that is looked at, so no onset is given. A clear window, in which it stays under 1 just above the plasmon, is looked for only where the plasmon lies under 5 eV.", "At 633 nm, by axis, ε is 3.4 + 16i across c and −6.5 + 17i along c. Depending on the polarisation, it reflects 46% across c and 60% along c, a contrast of 13 points by the unrounded values.", "The absorption of a small sphere of it in water has no strong, clear peak between 0.5 and 5 eV, but rises to 52 μm² per μm³ by 5 eV. The sphere's plasmon needs ε₁ near −3.5 and a small ε₂.", "From 5.55 eV to 6.80 eV, ε₁ is negative for one polarisation and positive for another, and that is the widest of several such stretches. But to count as hyperbolic it has to be larger in size than ε₂ in both, and no such range is 0.05 eV wide. Within that stretch it comes nearest at 6.16 eV, where ε is −1.1 + 7.7i across c and 2.7 + 7.2i along c."]}, "run_times": {"this_property": ["r²SCAN single point with independent-particle optics (10 atoms, 384 k-points, 96 empty bands, k·p interpolation between the k-points): 34 min on 4 vCPUs (AMD EPYC)."]}}